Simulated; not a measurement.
{"formula": "Pa3Hg", "space_group": "P4/mmm", "property": "electric field gradients and quadrupole couplings", "method": {"name": "r²SCAN", "program": "dft", "known_error": "These runs use's own PAW data, which differ from the ground state's."}, "notes": ["The gradients are for atoms at rest. Vzz is the tensor's principal value of largest size. A coupling is the size of eQVzz/h, for the isotope's tabulated quadrupole moment Q (Stone, IAEA, INDC(NDS)-0833, 2021). A site's number counts its element's sites in the structure's order.", "Spin–orbit coupling is left out, which can move the gradients at and beside Pa and Hg. In our tests it moved some heavy elements' by next to nothing, and Bi's in Bi₂Se₃ by over half.", "We haven't compared a gradient at Hg with measurement, so the known error doesn't cover it.", "The remaining notes are on the crystal's structure and ground state.", "Few compounds of Pa have been made, so a missing competing phase is likelier than usual.", "DFT can miss strong correlation in the 5f bands of protactinium, so the real states at the Fermi level may be quite different."], "caution": "Some of these results are doubtful; see the notes after them.", "structure": {"cell": {"a": 5.489, "c": 3.215}, "sites": [["Pa", "1a", 0, 0, 0], ["Pa", "2e", 0, 0.5, 0.5], ["Hg", "1c", 0.5, 0.5, 0]], "relaxed_in": "r²SCAN", "starting_structure": "a calculated one from the Alexandria database"}, "values": {"sites": {"Pa1": {"Vzz_1e21_V_per_m2": null}, "Pa2": {"Vzz_1e21_V_per_m2": null}, "Hg": {"Vzz_1e21_V_per_m2": 11.3, "asymmetry": 0.0, "Vzz_axis": "along c (towards a neighbouring Hg)", "isotope": "201Hg", "quadrupole_coupling_size_MHz": 106, "highest_NQR_line_MHz": 52.8}}}, "ground_state": {"method": "r²SCAN", "program": "dft", "energy_above_hull_meV_per_atom": 0, "magnetic_order": "none"}, "notes_on_the_results": {"notes": ["In 10²¹ V/m², Vzz comes out as +3.68 (asymmetry 0.00) at Pa1 and −65.4 (asymmetry 0.03) at Pa2. That isn't given as a value, since the f shell may be partly filled, and this calculation can't be relied on for which of its orbitals are filled."]}, "run_times": {"this_property": ["r²SCAN single point with electric field gradients (4 atoms, 10,350 k-points): 3.7 min on 4 vCPUs (Intel Xeon).", "r²SCAN single point with electric field gradients on a coarser k-mesh as a check (4 atoms, 4,114 k-points): 74 s on 4 vCPUs (Intel Xeon).", "Together these used 20 vCPU-minutes."]}}